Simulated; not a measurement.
{"formula": "Ca2Ni2In", "space_group": "Cmmm", "property": "magnetic ground state among collinear orders", "method": {"name": "r²SCAN", "program": "dft", "known_error": "On metals of V to Ni other than oxides and halides in our tests, it told rightly whether a magnet has a net moment or is an antiferromagnet in 82 of 96, made strong magnets' net moments 14% too large on average, and gave moments to 13 of 22 that have no magnetic order. Its competing phases and elements may have used any of our builds. Put on one zero, their energies agreed within 0.13 meV per atom in nine of ten, but about one magnetic run in fifty ended in another state."}, "notes": ["The moments are spins alone, and a site's is that within a sphere whose radius is about 0.4 of its atom's shortest bond.", "Moments that are too large can reverse the polarisation's sign, as they do in iron.", "This is the lowest state found from 14 collinear starts.", "In our tests r²SCAN made most magnetic metals' net moments too large, a few by over half. A weak moment can be several times too large, and even a large one may not be real."], "caution": "Some of these results are doubtful; see the notes after them.", "structure": {"cell": {"a": 3.89, "b": 13.334, "c": 4.123}, "sites": [["Ca", "4i", 0, 0.138, 0], ["Ni", "4j", 0, 0.2978, 0.5], ["In", "2c", 0.5, 0, 0.5]], "relaxed_in": "r²SCAN", "starting_structure": "a calculated one from the Alexandria database"}, "values": {"magnetic_order": "ferromagnetic", "kind_of_order_is_decided_in_this_method": false, "net_moment_μB_per_formula_unit": 0.18, "magnetisation_T": 0.02, "site_moments_μB": {"Ni": 0.12}, "spin_polarisation_at_fermi_level_percent": -6}, "ground_state": {"method": "r²SCAN", "program": "dft", "energy_above_hull_meV_per_atom": 72}, "notes_on_the_results": {"notes": ["Its moments are too faint for the states to be ranked, so the kind of order isn't decided.", "The polarisation is averaged over about 0.1 eV, and is negative since it favours the minority spin.", "Another structure of this formula, one built by analogy with a form of Ca₂Pd₂In, in space group C2/c, lies 39 meV per atom below the crystal.", "DFT often gives a metal weak moments that the real one lacks, so this one's may not be real."]}}